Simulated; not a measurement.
{"formula": "CuZrNS", "space_group": "R-3m", "property": "spin–orbit splittings at the band edges", "method": {"name": "r²SCAN with spin–orbit coupling", "program": "dft", "known_error": "In our tests on 11 semiconductors with no atom heavier than tellurium, r²SCAN's split-off energies were typically 5% under the measured ones (in Carrier and Wei, arXiv:cond-mat/0403409), while its gaps are usually too narrow, and its spin splittings have had only one test against measurement (Sakano et al., arXiv:1205.3005)."}, "notes": ["The bands, and so the gap, were made self-consistent with spin–orbit coupling, with no atom moved.", "The crystal has an inversion, which with time reversal keeps every level twofold, so no band's spins are split.", "Coordinates of k are in the reciprocal axes of the conventional cell.", "The remaining notes are on the crystal's structure and ground state.", "r²SCAN puts Cu's and Ag's filled d levels too high, so such a compound's gap is typically 0.6 to 1.1 eV too narrow, and can close."], "values": {"r²SCAN_gap_without_the_coupling_eV": 0.77, "r²SCAN_gap_with_the_coupling_eV": 0.76, "valence_top_at": "zone-boundary point k = (0, 0, 1.5)", "conduction_bottom_at": "near k = (0.33, 0.32, 0.03)", "valence_spin_splitting_meV": 0, "valence_spin_splitting_coefficient_α_eV_Å": 0, "conduction_spin_splitting_meV": 0, "conduction_spin_splitting_coefficient_α_eV_Å": 0}, "structure": {"cell": {"a": 3.666, "c": 29.365}, "sites": [["Cu", "6c", 0, 0, 0.1913], ["Zr", "6c", 0, 0, 0.3773], ["N", "6c", 0, 0, 0.304], ["S", "6c", 0, 0, 0.1091]], "relaxed_in": "r²SCAN", "starting_structure": "a calculated one from the Alexandria database"}, "ground_state": {"method": "r²SCAN", "program": "dft", "energy_above_hull_meV_per_atom": 43, "magnetic_order": "none"}, "notes_on_the_results": {"notes": ["Without the coupling, neither edge is a threefold level that lies clear of the other bands, so no split-off energy is given."]}, "run_times": {"this_property": ["r²SCAN+SOC single point with band energies (8 atoms, 169 k-points, with a search for the band edges over many further k-points): 11 s on 16 vCPUs (AMD EPYC)."]}}